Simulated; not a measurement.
{"formula": "NaSn2(PO4)3", "space_group": "R-3c", "property": "point defect", "of": {"defect": "F on O's site", "site": ["O", "36f", 0.0222, 0.1887, 0.9146]}, "method": {"name": "r²SCAN supercell at one k-point, searched from several starting structures in PBEsol, corrected for its size, and set against HSE06's band edges", "program": "VASP 6.6.1, with our DFT code for the band edges and the permittivity, and pydefect 0.10.1 for the correction"}, "notes": ["Charges from +1 to −1 were calculated, in a supercell of 108 atoms whose images lie 8.9 Å apart. There, at one mean-value k-point, away from Γ, VASP relaxed twelve defect structures with PBEsol, and then, with r²SCAN, the best at each charge that the defect held. A relaxation stops, often at its first step in the second functional, once it is predicted to gain under 4 meV more in the first or 8 meV in the second, and that gain is counted. One that runs out of steps may have up to 50 meV left. The size correction (after Kumagai and Oba) uses a static permittivity of 6.2 to 6.7 by axis. Of two sites it is on the one that is lowest at a charge of +1, by 0.10 eV in PBEsol. Its other charges were started only there, and on another site its levels may differ.", "Only the nearest neighbours are listed, so longer bonds may be left out.", "The remaining notes are on the crystal's structure and ground state.", "The gap in r²SCAN is typically 20 to 30% too narrow, by our tests."], "caution": "Some of these results are doubtful; see the notes after them.", "values": {"stable_charges": null, "transition_levels": null, "formation_energy_with_fermi_level_at_valence_band_top_eV": null, "formation_energy_with_fermi_level_in_mid_gap_eV": null}, "structure": {"cell": {"a": 8.673, "c": 22.231}, "sites": [["Na", "6b", 0, 0, 0], ["Sn", "12c", 0, 0, 0.1452], ["P", "18e", 0.2926, 0, 0.25], ["O", "36f", 0.0182, 0.2053, 0.1929], ["O", "36f", 0.0222, 0.1887, 0.9146]], "relaxed_in": "r²SCAN", "starting_structure": "a calculated one from the Materials Project"}, "ground_state": {"method": "r²SCAN", "program": "our DFT code", "energy_above_hull_meV_per_atom": 0, "magnetic_order": "none"}, "notes_on_the_results": {"notes": ["The band edges are HSE06's, by our DFT code, 5.4 eV apart. Aligned by the mean electrostatic potential, HSE06's valence-band top lies 0.88 eV below r²SCAN's, and its conduction-band bottom 0.28 eV above r²SCAN's, whose gap is 4.20 eV with the supercell's settings. These values leave out spin–orbit coupling, which hardly changes the ground state's gap. Unless it is said below, a deep level stays put while those edges move, so its depth changes by that edge's shift.", "The defect's levels aren't settled, since at a charge of −1 the whole cell rearranged. Started from the same rearrangement, the perfect supercell gains nothing that matters in PBEsol, so the rearrangement is the defect's own, and reaches too far for this cell.", "The study goes on without counting those runs of the defect, so none of the numbers below is settled. As the Fermi level rises through the gap, the defect's charge goes from +1 to −1. (+1/−1) lies 4.23 eV above the valence-band top and 1.13 eV below the conduction-band bottom. It takes more than one electron at once (negative U), and there the charge 0 lies 0.24 eV higher. A missing state could only deepen the donor level.", "At a charge of +1, it has 1 P at 1.62 Å, where O had 1 P at 1.53 Å and 1 Sn at 2.04 Å (of which 1 Sn is now 2.30 Å away). At a charge of −1, it has 1 Sn at 1.93 Å and 1 Na at 2.22 Å, where O had 1 P at 1.53 Å and 1 Sn at 2.04 Å (of which 1 P is now 3.00 Å away), and one P atom has moved 1.3 Å away from the defect's site.", "Formation energy, not settled: 0.51 eV with the Fermi level in mid-gap (−2.17 eV at the valence-band top and 0.92 eV at the conduction-band bottom), under the conditions of growth that favour the defect most, with chemical potentials, counted from the elements at 0 K, of −3.49 eV for F and −2.97 eV for O, in equilibrium with solid Na₂SnF₆ from the Materials Project, solid NaPO₃ from the Materials Project, solid SnP₂O₆F₂ from OQMD and solid SnPO₃F from the Materials Project. Where the energy is below zero, the defect would form until it had moved the Fermi level.", "At a charge of −1 the defect can capture a hole from the valence-band top, which frees 3.99 eV. Its luminescence isn't settled, since its levels aren't, so these numbers are only for information. The atoms then move, by 11.1 amu^½ Å in mass-weighted distance, and give 1.66 eV to phonons, so the emission peaks at 2.33 eV. Of that relaxation, 0.34 eV is the correction for the cell's size, mostly for the ions' polarisation beyond it. The motion and its forces are only those within the cell. By the forces that set off that motion, the phonons' mean energy is 74 meV, and so the Huang–Rhys factor is 22. That makes the band 0.83 eV wide at half its height in the cold, and 0.88 eV at 300 K. The two states' parabolas cross 0.81 eV up, which is the classical barrier to capture without light. Any error in HSE06's gap passes into these energies. This capture is at the level (0/−1), 3.99 eV above the valence-band top and 1.37 eV below the conduction-band bottom. That isn't among the levels above, since the state at a charge of 0 misses being stable by 0.24 eV where it comes nearest. In that state, with one unpaired electron and 46% of the atoms' spin on one Sn, it has 1 P at 1.58 Å, where O had 1 P at 1.53 Å and 1 Sn at 2.04 Å (of which 1 Sn is now 2.54 Å away).", "At a charge of −1 at least one starting structure didn't settle, or rearranged the whole cell, and is left out.", "These further numbers aren't settled. Another state at a charge of −1 isn't counted, since the whole cell rearranged. If it is counted, then by r²SCAN's own states, at +1, 0 and −1, (+1/−1) lies 1.26 eV below the conduction-band bottom.", "Another form of this crystal is 1 meV per atom lower, so this one may be unstable to a distortion that this supercell can't hold."], "on_the_method": {"known_error": "Twenty donors' levels were 0.15 eV from measured ones on average, but the seven deeper than 0.1 eV were 0.4 off and the worst 1.4; formation energies were 0.5 eV off for Schottky and Frenkel pairs, nearly all in halides, and a like calculation of neutral oxygen vacancies was 0.8 eV off."}}, "run_times": {"this_property": ["Our DFT code, r²SCAN single point (36 atoms, 25 k-points): 17 s on 4 vCPUs (Intel Xeon).", "Our DFT code, HSE06 single point (36 atoms, 16 k-points): 93 s on 16 vCPUs (Intel Xeon).", "Our DFT code, r²SCAN single point with band energies (36 atoms, 50 k-points, bands at 4 k-points): 30 s on 16 vCPUs (Intel Xeon).", "Our DFT code, r²SCAN DFPT Γ-point phonons, permittivity and Born charges with their ground state (36 atoms, 25 k-points, further k-points of its own for the field's response): 47 s on 16 vCPUs (AMD EPYC).", "pydefect, finite-size charge corrections, 13 runs: 2 to 4 s each on 4 vCPUs (AMD EPYC), summing to 37 s.", "Its runs, timed or not, include those on the perfect crystal, and any on an element, but not those behind its hull of competing phases."]}}